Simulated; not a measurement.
{"formula": "TbPtSb", "space_group": "F-43m", "property": "orbital make-up of the electronic states", "method": {"name": "r²SCAN, with Löwdin's projections of the states", "program": "our DFT code", "known_error": "In our tests on 61 crystals, our DFT code and VASP agreed within 0.05 eV on a centre and 1 point on a share nine times in ten, but another choice of orbitals often changes a share by 10 to 60% of itself, and typically moves a centre by 0.1 eV, or by 0.3 for an early metal's d and 0.7 for a metal's p."}, "notes": ["Our DFT code projects the states on free atoms' orbitals, made orthogonal by Löwdin's method, and our own script averages over energy, so counts and shares are approximate.", "A shell's centre is the mean energy of the middle 80% of its filled states, over all its element's atoms, and its marks are the means around their 10% and 90% points. Its count includes its share of the bonds, so a formally empty shell has one too.", "Energies are from the valence-band top, and states are counted down to −12 eV, or −17 for Tb 5d, Sb 5s and Sb 5p. A shell may have gaps between its marks, so its centre is a mean and needn't be a level. Weight in a distant band can pull a mark far out, and the centre too.", "The shares of the highest filled and the lowest empty state are means over any states that are degenerate with them. Those within 0.3 eV can differ, since a flatter band nearby can outweigh that state.", "The rest of the states lies in shells that aren't named, such as most elements' outer s, or in no orbital, as between the atoms. At the lowest empty state it is so large that the named shells are a poor description. Most metals' empty p shells aren't projected on, so their neighbours' counts and shares take in part of that weight.", "The d shell of Tb is wide enough to take in part of the neighbours' states, so its weight in the filled states can be too high.", "These states are calculated without spin–orbit coupling, which would split Pt 5d and Sb 5p, and could mix or swap the make-up of the band edges.", "The remaining notes are on the crystal's structure and ground state.", "Tb is calculated as trivalent, with its 4f electrons held in the core, so their moment and levels are left out. Its PAW file is pslibrary's, regenerated with an added f projector that was set by agreement with VASP.", "The ground state's band edges weren't searched for again with spin–orbit coupling, so its gap with that may be too wide. The ground state's two gaps alone don't show whether spin–orbit coupling has inverted the bands.", "With spin–orbit coupling a gap in r²SCAN is usually too narrow, unless the bands are inverted, so it needn't be nearer the real one than the gap without.", "The ground state's values with spin–orbit coupling are our DFT code's without it, plus the changes that VASP finds in r²SCAN, since our DFT code can't add it with our PAW files that hold 4f electrons in the core."], "caution": "The crystal's structure or ground state is in some doubt; see the notes after the results.", "structure": {"cell": {"a": 6.59}, "sites": [["Tb", "4a", 0, 0, 0], ["Pt", "4c", 0.25, 0.25, 0.25], ["Sb", "4b", 0.5, 0.5, 0.5]], "relaxed_in": "r²SCAN", "starting_structure": "a calculated one from the Materials Project"}, "values": {"filled_shells": {"Tb 5d": {"electrons_per_atom": 2.2, "centre_eV": -3.01, "lower_mark_eV": null, "upper_mark_eV": -0.9}, "Pt 5d": {"electrons_per_atom": 9.0, "centre_eV": -3.78, "lower_mark_eV": -4.9, "upper_mark_eV": -2.2}, "Sb 5s": {"electrons_per_atom": 1.6, "centre_eV": -10.11, "lower_mark_eV": -10.7, "upper_mark_eV": -5.8}, "Sb 5p": {"electrons_per_atom": 3.6, "centre_eV": -3.41, "lower_mark_eV": -5.7, "upper_mark_eV": -1.2}}, "shares_within_0.3_eV_of_the_valence_band_top_percent": {"Tb 5d": 63, "Sb 5p": 24, "Pt 5d": 6, "the rest": 7}, "shares_within_0.3_eV_of_the_conduction_band_bottom_percent": {"Tb 5d": 43, "Pt 5d": 25, "Sb 5p": 21, "Sb 5s": 3, "the rest": 8}, "shares_of_the_highest_filled_state_percent": {"Tb 5d": 73, "Sb 5p": 17, "Pt 5d": 2, "the rest": 8}, "shares_of_the_lowest_empty_state_percent": {"Sb 5s": 49, "the rest": 51}}, "ground_state": {"method": "r²SCAN", "program": "our DFT code", "energy_above_hull_meV_per_atom": 0, "magnetic_order_without_4f_moments": "none"}, "notes_on_the_results": {"notes": ["Part of Tb 5d lies far down, among the s bands, which pull its lower mark down to −7.4 eV, so that isn't given as a value.", "The remaining notes are on the crystal's structure and ground state.", "Without spin–orbit coupling, a narrow gap in r²SCAN of a compound of Sb, Te, Hg or Tl can be too wide as well as too narrow."]}, "run_times": {"this_property": ["Our DFT code, r²SCAN single point with density of states (3 atoms, 8×8×8 k-mesh, 15×15×15 k-mesh for the density of states): 13 s on 4 vCPUs (AMD EPYC)."]}}